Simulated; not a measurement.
{"formula": "Gd3Y5O12", "space_group": "P1", "property": "vacancy", "of": {"defect": "O vacancy", "site": ["O", "1a", 0.0135, 0.7483, 0.9559], "charge": 0}, "method": {"name": "r²SCAN supercell, relaxed in a fixed cell", "program": "dft", "known_error": "In 25 pure metals the vacancy's energy was 0.3 eV from the measured one on average and up to 1.1 eV off, and O's in twelve oxides 0.8 eV and up to 1.9; no alloy or metallic compound was checked, and of magnetic compounds only two oxides, whose O vacancies were 0.3 and 0.9 eV too high."}, "notes": ["It is in a ferrimagnetic supercell of 80 atoms that repeats every 10.7 Å.", "In the compound the chemical potential of O is at most its element's, and wherever it is lower, the vacancy costs less by as much.", "Only the neutral defect was calculated, though in a crystal with a gap a charged one may cost less.", "An element's sites are numbered in the order in which the structure lists them.", "The remaining notes are on the crystal's structure and ground state.", "The gap in r²SCAN is typically 20 to 30% too narrow, by our tests.", "r²SCAN can choose the wrong magnetic order, or give one to a crystal that really has none."], "caution": "The crystal's structure or ground state is in some doubt; see the notes after the results.", "values": {"formation_energy_with_its_atom_put_in_its_element_eV": 6.89, "the_same_with_no_atom_moved_eV": 7.01, "element_as": "O₂ molecules", "change_of_net_moment_muB": 0.0}, "structure": {"cell": {"a": 9.242, "b": 9.25, "c": 9.251, "alpha": 109.49, "beta": 109.4, "gamma": 109.46}, "sites": [["Gd", "1a", 0, 0, 0], ["Gd", "1a", 0.0315, 0.7498, 0.2182], ["Gd", "1a", 0.2193, 0.968, 0.6878], ["Gd", "1a", 0.2836, 0.4677, 0.2509], ["Gd", "1a", 0.5017, 0.9365, 0.4358], ["Gd", "1a", 0.7816, 0.4668, 0.7489], ["Y", "1a", 0.0005, 0.4988, 0.5008], ["Y", "1a", 0.2492, 0.219, 0.4696], ["Y", "1a", 0.2513, 0.7161, 0.967], ["Y", "1a", 0.4679, 0.6848, 0.7191], ["Y", "1a", 0.4998, 0.4355, 0.936], ["Y", "1a", 0.5346, 0.2509, 0.2185], ["Y", "1a", 0.7171, 0.9681, 0.1848], ["Y", "1a", 0.7506, 0.2182, 0.9693], ["Y", "1a", 0.7508, 0.7173, 0.4668], ["Y", "1a", 0.9677, 0.1849, 0.7171], ["O", "1a", 0.0135, 0.7483, 0.9559], ["O", "1a", 0.0193, 0.2598, 0.9973], ["O", "1a", 0.0234, 0.4458, 0.7276], ["O", "1a", 0.2085, 0.4463, 0.4598], ["O", "1a", 0.2198, 0.2313, 0.7098], ["O", "1a", 0.2404, 0.6764, 0.1947], ["O", "1a", 0.2615, 0.7568, 0.7401], ["O", "1a", 0.2848, 0.2071, 0.2322], ["O", "1a", 0.2928, 0.993, 0.4801], ["O", "1a", 0.479, 0.9878, 0.2031], ["O", "1a", 0.4826, 0.178, 0.9399], ["O", "1a", 0.4907, 0.6862, 0.9797], ["O", "1a", 0.5144, 0.4899, 0.198], ["O", "1a", 0.5178, 0.4565, 0.6966], ["O", "1a", 0.5252, 0.7288, 0.5132], ["O", "1a", 0.7109, 0.1861, 0.7007], ["O", "1a", 0.7158, 0.9476, 0.9265], ["O", "1a", 0.7397, 0.4783, 0.4969], ["O", "1a", 0.7634, 0.9573, 0.4358], ["O", "1a", 0.7785, 0.4862, 0.0097], ["O", "1a", 0.7939, 0.2497, 0.2393], ["O", "1a", 0.9784, 0.704, 0.4271], ["O", "1a", 0.9795, 0.9812, 0.2416], ["O", "1a", 0.9859, 0.9454, 0.7349]], "relaxed_in": "r²SCAN", "starting_structure": "a calculated one from the Materials Project"}, "ground_state": {"method": "r²SCAN", "program": "dft", "energy_above_hull_meV_per_atom": 1, "magnetic_order": "ferrimagnetic", "kind_of_order_is_decided_in_this_method": false}, "notes_on_the_results": {"notes": ["Of the sites that DFT relaxed, the cheapest is O1.", "Relaxing moves the nearest atoms: 3 Gd by 0.05 Å outwards on average; 1 Y by 0.07 Å outwards.", "The crystal's gap in r²SCAN is 4.24 eV, and the vacancy leaves 2.0 electrons in it, about 3.1 eV above the valence band.", "A learned potential (PET-OMat) gave DFT its first guesses, and found no other low minimum by pushing the atoms around this vacancy. Also relaxed: O9, at the same energy (its largest move is Gd's 0.09 Å and its highest filled level lies about 3.1 eV above the valence band); O8, 0.01 eV higher (its largest move is Gd's 0.11 Å and its highest filled level lies about 3.1 eV above the valence band); O6, 0.02 eV higher (its largest move is Gd's 0.10 Å and its highest filled level lies about 3.1 eV above the valence band); O15, 0.02 eV higher; O2, 0.02 eV higher; O16, 0.03 eV higher; O22, 0.03 eV higher; O20, 0.03 eV higher; O23, 0.03 eV higher; O24, 0.04 eV higher; O10, 0.04 eV higher; O18, 0.05 eV higher; and 11 more.", "The remaining notes are on the crystal's structure and ground state.", "The magnetic order is undecided, since the lowest states are too close to rank with confidence.", "The gap depends on the order: in r²SCAN and on the same k-points, another state, with opposed spins and no net moment, has a gap that is 0.06 eV wider."]}, "run_times": {"this_property": ["The learned potential PET-OMat, relaxations of a supercell with a vacancy (79 atoms, 24 defect positions): 2.0 min on 16 vCPUs (AMD EPYC).", "r²SCAN relaxation in a fixed cell, 24 runs (4 k-points, spin-polarised): from 47 s (79 atoms, 6 steps) to 4.3 min (79 atoms, 7 steps) on 16 vCPUs, summing to 44 min.", "r²SCAN relaxation in a fixed cell (79 atoms, 4 k-points, spin-polarised, 7 steps): 10 s on one H100 GPU.", "r²SCAN single point, 20 runs (spin-polarised): from 66 s (40 atoms, 2×2×2 k-mesh) to 10 min (79 atoms, 4 k-points) on 4 vCPUs, summing to 70 min.", "r²SCAN single point, 27 runs (79 atoms, spin-polarised): from 33 s (4 k-points) to 10 min (16 k-points) on 16 vCPUs, summing to 92 min.", "r²SCAN single point, 3 runs (79 atoms, 16 k-points, spin-polarised): 7 to 11 s each on one H100 GPU, summing to 26 s.", "Together these used 41 vCPU-hours and 36 s of an H100.", "Its runs, timed or not, include those on the perfect crystal, but not any shared ones behind its element's energy."]}}